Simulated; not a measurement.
{"formula": "HgCdOSe", "space_group": "Pca2_1", "property": "Seebeck coefficient against doping and temperature", "of": {"carriers": "electrons"}, "method": {"name": "Boltzmann equation at a constant relaxation time, on HSE06's bands with spin–orbit coupling, as our own script fitted them to its levels and r²SCAN's", "program": "The DFT code and BoltzTraP2 26.3.1", "known_error": "In our tests on five undoped semimetals at 300 K, it had the wrong sign in two, and missed the measured coefficients by 8 to 79 μV/K, while it gave another, Fe₂VAl, a false gap of about 1 eV. In later tests with the DFT code on ScAs and WSi₂, whose bands overlap by over 1 eV, it had the right signs, and missed their small coefficients by up to 7 μV/K. In our tests on 16 doped crystals with gaps under 1 eV in r²SCAN, it missed 66 measured coefficients by 20 μV/K in the median, and nine in ten by under 70."}, "notes": ["BoltzTraP2 interpolated the bands from 153 k-points that symmetry leaves distinct, and misses further points near the edges by about 2 meV.", "The undoped values hang on the gap, and the coefficient above all on the assumption that electrons and holes have the same relaxation time.", "Each mass is that of one parabolic band with as many electrons and the same conductivity or Seebeck coefficient. Those are of the electrons alone, and count the undoped crystal's own among them.", "The values without an axis are for grains of all orientations side by side.", "While one sign of carrier conducts, the coefficient depends on how the relaxation time changes with energy, and not on its length. The second set of values has scattering in proportion to the density of states, which in doped crystals missed measurements by more, nearly always falling short, and sometimes had the wrong sign.", "Doping only moves the Fermi level in the static crystal's bands, which is crude at 10²¹ per cm³. Phonon drag and polarons are left out, and whether the crystal can be so doped or so heated isn't calculated."], "caution": "Some of these results are doubtful; see the notes after them.", "structure": {"cell": {"a": 6.701, "b": 7.968, "c": 6.433}, "sites": [["Hg", "4a", 0.0278, 0.141, 0], ["Cd", "4a", 0.1232, 0.5764, 0.1081], ["O", "4a", 0.0877, 0.5959, 0.4464], ["Se", "4a", 0.0694, 0.1651, 0.4222]], "relaxed_in": "r²SCAN", "starting_structure": "a calculated one from the Open Quantum Materials Database"}, "values": {"net_doping_per_cm3": [1e+18, 1e+19, 1e+20, 1e+21], "seebeck_coefficient_microvolt_per_K": {"300 K": [-127, -47, null, null], "600 K": [-121, -90, null, null], "900 K": [-108, -107, null, null]}, "seebeck_coefficient_with_scattering_by_density_of_states_microvolt_per_K": {"300 K": [-81, -8, null, null], "600 K": [-70, -25, null, null], "900 K": [-55, -40, null, null]}, "seebeck_coefficient_by_axis_microvolt_per_K": {"a": {"300 K": [-113, -44, null, null], "600 K": [-115, -84, null, null], "900 K": [-106, -103, null, null]}, "b": {"300 K": [-141, -48, null, null], "600 K": [-132, -93, null, null], "900 K": [-122, -115, null, null]}, "c": {"300 K": [-133, -48, null, null], "600 K": [-118, -92, null, null], "900 K": [-98, -104, null, null]}}, "conductivity_over_relaxation_time_1e18_per_ohm_m_s": {"300 K": [0.49, 2.8, null, null], "600 K": [1.1, 2.8, null, null], "900 K": [2.5, 3.4, null, null]}, "conductivity_over_relaxation_time_by_axis_1e18_per_ohm_m_s": {"a": {"300 K": [0.61, 2.9, null, null], "600 K": [1.2, 2.9, null, null], "900 K": [2.5, 3.4, null, null]}, "b": {"300 K": [0.41, 2.7, null, null], "600 K": [1.0, 2.7, null, null], "900 K": [2.4, 3.3, null, null]}, "c": {"300 K": [0.45, 2.8, null, null], "600 K": [1.1, 2.8, null, null], "900 K": [2.5, 3.4, null, null]}}, "undoped_seebeck_coefficient_microvolt_per_K": {"300 K": -215, "600 K": -121, "900 K": -108}, "undoped_seebeck_coefficient_with_scattering_by_density_of_states_microvolt_per_K": {"300 K": -202, "600 K": -79, "900 K": -57}, "undoped_seebeck_coefficient_by_axis_microvolt_per_K": {"a": {"300 K": -210, "600 K": -116, "900 K": -106}, "b": {"300 K": -228, "600 K": -134, "900 K": -122}, "c": {"300 K": -211, "600 K": -115, "900 K": -95}}, "undoped_conductivity_over_relaxation_time_1e18_per_ohm_m_s": {"300 K": 0.12, "600 K": 0.98, "900 K": 2.4}, "undoped_conductivity_over_relaxation_time_by_axis_1e18_per_ohm_m_s": {"a": {"300 K": 0.16, "600 K": 1.1, "900 K": 2.5}, "b": {"300 K": 0.091, "600 K": 0.9, "900 K": 2.3}, "c": {"300 K": 0.11, "600 K": 0.96, "900 K": 2.4}}, "undoped_carriers_of_each_sign_per_cm3": {"300 K": 2.2e+17, "600 K": 2.7e+18, "900 K": 8.7e+18}, "fermi_level_above_the_conduction_band_bottom_eV": {"300 K": [0.05, 0.23, null, null], "600 K": [0.09, 0.22, null, null], "900 K": [0.17, 0.23, null, null]}, "conductivity_mass_in_electron_masses": {"300 K": [0.059, 0.099, null, null], "600 K": [0.081, 0.1, null, null], "900 K": [0.11, 0.12, null, null]}, "seebeck_mass_in_electron_masses": {"300 K": [0.05, 0.073, null, null], "600 K": [0.06, 0.075, null, null], "900 K": [0.078, 0.084, null, null]}, "highest_power_factor_over_relaxation_time_1e10_W_per_m_K2_s": {"300 K": 0.79, "600 K": 2.3, "900 K": 4.5}, "doping_at_that_power_factor_per_cm3": {"300 K": 8e+17, "600 K": 2e+19, "900 K": 3e+19}, "seebeck_coefficient_at_that_power_factor_microvolt_per_K": {"300 K": -143, "600 K": -75, "900 K": -82}, "with_a_coefficient_of_at_least_100_microvolt_per_K": {"highest_power_factor_over_relaxation_time_1e10_W_per_m_K2_s": {"600 K": 2.1, "900 K": 4.3}, "doping_at_that_power_factor_per_cm3": {"600 K": 7e+18, "900 K": 2e+19}, "seebeck_coefficient_at_that_power_factor_microvolt_per_K": {"600 K": -100, "900 K": -100}}, "gap_of_these_bands_eV": 0.16}, "ground_state": {"method": "r²SCAN", "program": "dft", "energy_above_hull_meV_per_atom": 127, "magnetic_order": "none"}, "notes_on_the_results": {"notes": ["The bands are r²SCAN's, corrected by a fit to HSE06's own levels at 62 k-points. Near the edges the fit misses a point that is left out of it by about 28 meV, on average.", "The bands have a gap of 0.16 eV, against an overlap of 0.06 eV in r²SCAN with spin–orbit coupling.", "Within 0.3 eV of their bottom, the conduction bands have minima at Γ (one valley). Near the valence band's top the fit misses one of HSE06's own levels by 99 meV.", "If the real crystal has a gap, even HSE06 may leave it too narrow or closed, since the structure was relaxed without one, which can move the bonds that set it.", "The undoped crystal's own electrons and holes change the coefficient by 10 μV/K or more up to 10¹⁸ per cm³ at 600 K and up to 10¹⁹ at 900 K, and the second set's often at heavier doping and lower temperature too. Those values hang on the gap, and on giving electrons and holes the same relaxation time.", "A null Seebeck coefficient at one doping is where the Fermi level would lie over 0.5 eV beyond the gap, which wasn't calculated.", "The highest power factor is sought among the dopings of 10¹⁷ to 10²¹ per cm³ that give the coefficient the carriers' own sign, and leave the Fermi level within 0.5 eV of the gap. At 600 and 900 K its coefficient is under 100 μV/K in size, so the carriers' own conduction of heat would leave a poor thermoelectric.", "The remaining notes are on the crystal's structure and ground state.", "The ground state's bands, in r²SCAN, touch or overlap only slightly, and that functional can close a real gap."]}, "run_times": {"this_property": ["r²SCAN+SOC single point with band energies, 8 runs (16 atoms, 150 k-points): from 74 s (bands at 41 k-points) to 2.7 min (bands at 55 k-points) on 16 vCPUs, summing to 15 min.", "Gaussian-process model of a hybrid's correction to the bands, 5 runs: 1 to 3 s each on 4 vCPUs (AMD EPYC), summing to 9 s.", "HSE06+SOC single point with band energies, 9 runs (16 atoms, 3×3×3 k-mesh, bands at 6 k-points, light settings): 5.9 to 13 min each on 16 vCPUs (Intel Xeon), summing to 84 min.", "BoltzTraP2, band interpolation and Boltzmann transport (16 atoms, 18 bands, 153 irreducible k-points): 12 s on 4 vCPUs (AMD EPYC).", "BoltzTraP2, band interpolation and search for valleys (16 atoms, 18 bands, 153 irreducible k-points): 7 s on 4 vCPUs (AMD EPYC).", "Together these used 27 vCPU-hours."]}}